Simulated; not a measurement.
{"formula": "Na2ScGaBr6", "space_group": "R3", "property": "effective masses", "method": {"name": "r²SCAN+rVV10 without spin–orbit coupling or phonons, as the bare bands' conductivity masses, averaged over each edge's carriers at 300 K", "program": "The DFT code and BoltzTraP2 26.3.1", "known_error": "In our tests against HSE06 with spin–orbit coupling, r²SCAN's mean masses were 8% off for the electrons of 12 semiconductors and 13% off for the holes of nine, which were mostly too light."}, "notes": ["A carrier's mass is the harmonic mean over directions.", "The distance to the next band is the least at one k-point, among the states within 0.1 eV of the edge.", "Coordinates of k are in the reciprocal axes of the conventional cell.", "The remaining notes are on the crystal's structure and ground state.", "The gap of a halide in r²SCAN+rVV10 is typically 25 to 35% too narrow, by our tests."], "values": {"electron_mass_mₑ": 2.6, "electron_masses_by_direction_mₑ": {"in the ab plane": 2.9, "along c": 2.3}, "electron_density_of_states_mass_mₑ": 5.3, "effective_density_of_conduction_states_at_300_K_per_cm3": 3e+20, "conduction_bottom_at": "zone-boundary point k = (0.5, 0, 0.5)", "distance_to_the_next_conduction_band_eV": 0.05, "hole_mass_mₑ": 2.7, "hole_masses_by_direction_mₑ": {"in the ab plane": 2.2, "along c": 5.1}, "hole_density_of_states_mass_mₑ": 4.1, "effective_density_of_valence_states_at_300_K_per_cm3": 2.1e+20, "valence_top_at": "zone-boundary point k = (0, 0, 1.5)", "distance_to_the_next_valence_band_eV": 1.05}, "structure": {"cell": {"a": 7.207, "c": 19.712}, "sites": [["Na", "3a", 0, 0, 0], ["Na", "3a", 0, 0, 0.485], ["Sc", "3a", 0, 0, 0.6773], ["Ga", "3a", 0, 0, 0.1908], ["Br", "9b", 0.0106, 0.7113, 0.5936], ["Br", "9b", 0.0121, 0.3117, 0.7506]], "relaxed_in": "r²SCAN+rVV10", "starting_structure": "a calculated one from the Alexandria database"}, "ground_state": {"method": "r²SCAN+rVV10", "program": "dft", "energy_above_hull_meV_per_atom": 64, "magnetic_order": "none"}, "run_times": {"this_property": ["r²SCAN+rVV10 single point with band energies, 5 runs (10 atoms, 50 k-points): from 18 s (bands at 40 k-points) to 42 s (bands at 320 k-points) on 16 vCPUs (Intel Xeon), summing to 2.6 min.", "r²SCAN+rVV10 single point with band energies (10 atoms, 50 k-points, bands at 1 k-point): 9 s on 4 vCPUs (Intel Xeon).", "BoltzTraP2, band interpolation and Boltzmann transport (10 atoms, 4 bands, 536 irreducible k-points): 5 s on 4 vCPUs (AMD EPYC).", "Together these used 42 vCPU-minutes."]}}